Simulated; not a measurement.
{"formula": "Nb3P2", "space_group": "Pnma", "property": "electric field gradients and quadrupole couplings", "method": {"name": "r²SCAN", "program": "dft", "known_error": "In our tests on 74 crystals, 83 quadrupole couplings of various elements lay typically 10% from the measured ones, and within 25% four times in five, though small ones can be far off."}, "notes": ["The gradients are for atoms at rest. Vzz is the tensor's principal value of largest size. A coupling is the size of eQVzz/h, for the isotope's tabulated quadrupole moment Q (Stone, IAEA, INDC(NDS)-0833, 2021). A site's number counts its element's sites in the structure's order."], "caution": "Some of these results are doubtful; see the notes after them.", "structure": {"cell": {"a": 9.777, "b": 3.435, "c": 9.482}, "sites": [["Nb", "4c", 0.0524, 0.25, 0.1235], ["Nb", "4c", 0.2087, 0.25, 0.7943], ["Nb", "4c", 0.3815, 0.25, 0.0716], ["P", "4c", 0.3006, 0.25, 0.4951], ["P", "4c", 0.4608, 0.25, 0.8223]], "relaxed_in": "r²SCAN", "starting_structure": "a calculated one from the Alexandria database"}, "values": {"sites": {"Nb1": {"Vzz_1e21_V_per_m2": -1.18, "asymmetry": 0.46, "Vzz_axis": "at 47° to its shortest bond (to P)", "isotope": "93Nb", "quadrupole_coupling_size_MHz": 9.15, "highest_NQR_line_MHz": 1.5}, "Nb2": {"Vzz_1e21_V_per_m2": 8.41, "asymmetry": 0.67, "Vzz_axis": "at 61° to its shortest bond (to P)", "isotope": "93Nb", "quadrupole_coupling_size_MHz": 65.1, "highest_NQR_line_MHz": 10.4}, "Nb3": {"Vzz_1e21_V_per_m2": -5.36, "asymmetry": 0.62, "Vzz_axis": "towards a neighbouring P", "isotope": "93Nb", "quadrupole_coupling_size_MHz": 41.5, "highest_NQR_line_MHz": 6.7}, "P1": {"Vzz_1e21_V_per_m2": 2.11, "asymmetry": 0.18}, "P2": {"Vzz_1e21_V_per_m2": -0.93, "asymmetry": 0.23}}}, "ground_state": {"method": "r²SCAN", "program": "dft", "energy_above_hull_meV_per_atom": 33, "magnetic_order": "none"}, "notes_on_the_results": {"notes": ["By Löwdin's projections, Nb1's d orbitals hold 4.43 electrons, and dxy + dx²−y² − (dxz + dyz)/2 − dz² is −0.07, with z along the axis of Vzz; Nb2's d orbitals hold 4.35 electrons, and dxy + dx²−y² − (dxz + dyz)/2 − dz² is +0.22, with z along the axis of Vzz; Nb3's d orbitals hold 4.47 electrons, and dxy + dx²−y² − (dxz + dyz)/2 − dz² is −0.14, with z along the axis of Vzz. These counts move charge from anions to cations, so they compare only between sites with like neighbours, and to about 0.03 electron. A positive imbalance makes Vzz more positive, but uneven p orbitals, which aren't counted, often outweigh it.", "At P1 and P2, a coarser mesh of k-points may change the gradient by up to a quarter, or by 0.04 × 10²¹ V/m² where it is small."]}, "run_times": {"this_property": ["r²SCAN single point with electric field gradients, 2 runs (20 atoms): 12 s (288 k-points) and 22 s (600 k-points) on 16 vCPUs (AMD EPYC).", "r²SCAN single point (20 atoms, 288 k-points): 19 s on 16 vCPUs (AMD EPYC).", "Together these used 14 vCPU-minutes."]}}